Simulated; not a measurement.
{"formula": "Ru2CrGe", "space_group": "P4/mmm", "property": "Bader charges", "method": {"name": "r²SCAN, with Bader's analysis of the density", "program": "our DFT code", "known_error": "In our tests on over 100 crystals, our DFT code's and VASP's mean charges of an element differed by 0.01 e in the median, and by about 0.3 e at most, in perchlorates, where our DFT code's match a calculation with all the electrons."}, "notes": ["A Bader charge is not an oxidation state: in a salt it's usually smaller, and in an alloy it also counts how the atoms share the space.", "Our own script averages the atoms' charges, and gives any maximum of the density on a bond between two like atoms of a non-metal or metalloid to those atoms.", "Electrons between the atoms, as in an electride, count as an atom's unless the density has a maximum there.", "The remaining notes are on the crystal's structure and ground state.", "r²SCAN puts the magnetic metals Cr, Fe and Co too low in energy beside many of their compounds, so one that has been made can seem unstable, most of all where that element is among its competing phases.", "r²SCAN can give a metal moments that are too large, or that the real one lacks, and can choose the wrong order."], "structure": {"cell": {"a": 4.223, "c": 3.004}, "sites": [["Ru", "2e", 0, 0.5, 0.5], ["Cr", "1a", 0, 0, 0], ["Ge", "1c", 0.5, 0.5, 0]], "relaxed_in": "r²SCAN", "starting_structure": "a calculated one from the Open Quantum Materials Database"}, "values": {"mean_charges_e": {"Ru": -0.6, "Cr": 0.94, "Ge": 0.26}, "mean_basin_volumes_Å3": {"Ru": 15.9, "Cr": 9.5, "Ge": 12.3}}, "ground_state": {"method": "r²SCAN", "program": "our DFT code", "energy_above_hull_meV_per_atom": 105, "magnetic_order": "antiferromagnetic"}, "notes_on_the_results": {"notes": ["The remaining notes are on the crystal's structure and ground state.", "The crystal lies 105 meV per atom above another structure of this formula, one from the Materials Project in space group Fm-3m."]}, "run_times": {"this_property": ["Our DFT code, r²SCAN single point with Bader charges (8 atoms, 864 k-points, spin-polarised): 66 s on 4 vCPUs (Intel Xeon)."]}}